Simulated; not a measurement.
{"material": "amorphous SiO₂/largely crystalline HfO₂ with an oxide layer of 50% Ga and 50% Li", "family": "dipole layers between amorphous silica and largely crystalline hafnia", "design": {"dopant": "Li", "codopant": "Ga", "share": 50}, "added_cations_1e14_per_cm2": {"Ga": 3.63, "Li": 3.63}, "method": "Learned potentials made this structure. NEP89 quenched the two films, and PET-MAD relaxed them, and then, with every mass set to 25 u, melted the middle of the stack at 5000 K, held it at 3200 K for 4.5 ps, cooled it to 1400 K in 9 ps and then to 100 K, and relaxed it. r²SCAN at 500 eV (PAW, Γ point, dipole correction) then relaxed it for up to 12 steps, towards 0.12 eV/Å. Atoms tagged 0 stayed where the potentials put them, and those tagged 2 moved as one body. The undoped stacks' and crystalline oxides' values were calculated beforehand in the DFT code, with the same PAW files. A threshold shift is the vacuum step of a blank, which is the same stack with a layer of HfO₂, less this stack's.", "check_against_measurements": "This method missed its check: for six elements, differences between mean shifts were 0.32 V off, where 0.25 was allowed and predicting no change gives 0.44. That supports a large change's direction, and not its size. The other quantities are unchecked. No measured shift was compared for Ga. No measured shift was compared for Li.", "limits": "There is no silicon channel, gate metal or fixed charge, and the layer was put at the interface by hand. The potentials have no explicit long-range electrostatics. PET-MAD's energies favour large dipoles more than r²SCAN's do, so it probably exaggerates differences between layers. The slab's free faces can set its gap. The melt's height is fixed by an assumed volume for each oxide, which the added thickness mostly repeats.", "note": "This is one small glass. Its step scatters from glass to glass by 0.6 to 1.2 V, depending on the layer, so only the mean of many is a prediction. A state's shares are as the DFT code divides it among the atoms, and another division would give other shares.", "zero_of_the_shifts": "The blank only adds HfO₂ to HfO₂, which should shift nothing, yet its vacuum step lies 0.26 ± 0.05 V from that of the stack with no layer, for an unknown cause. So the zero of these shifts is unsure by about that much, and those from the blank were mostly more negative than the measured ones.", "threshold_shift_of_all_cells_V": {"mean": -0.603, "standard_error": 0.082, "cells": 127, "mean_from_the_stack_with_no_layer": -0.336}, "r2SCAN": {"vacuum_step_hafnia_less_silica_eV": 0.221, "slab_gap_eV": 4.028, "highest_filled_state_shares": {"O": 0.95, "Si": 0.01, "Hf": 0.03, "Li": 0.0, "Ga": 0.02}, "lowest_empty_state_shares": {"O": 0.64, "Si": 0.18, "Hf": 0.04, "Li": 0.03, "Ga": 0.11}, "threshold_shift_V": -1.911, "largest_force_left_eV_per_angstrom": 0.042, "dopants": {"Ga": {"effective_coordination_number": 3.95, "oxygen_bond_angstrom": 1.847, "share_of_its_oxygens_on_Si": 0.27, "share_of_its_oxygens_on_Hf": 0.8}, "Li": {"effective_coordination_number": 2.72, "oxygen_bond_angstrom": 1.943, "share_of_its_oxygens_on_Si": 0.7, "share_of_its_oxygens_on_Hf": 0.6}}, "Si_O_Si_bridges": 44, "oxygens_on_one_Si": 9, "O_O_bonds": 0}, "structure_from_the_learned_potentials": {"cell_angstrom": [10.5, 10.5, 28.0], "elements": "O O O O O O O O O Si O O Si Si O Si Si Si O O O O O O O Si O O O O O Si O O O O O O O O O O Si Si Si O Si O O O Si O O O Si Si O O Si Si Si O Si O Si Si O O Si O Si Si O Hf O O O O O O O Hf Hf O O O Hf Hf O Hf O O O Hf Hf O Hf O O O Hf O O O O O O Hf O O O O Hf O O Hf O Hf Hf O O O O Hf O Hf O O O O O Hf O Hf Hf O Hf Hf O Hf O Hf O O O Li Ga Ga Ga O O O O O O Li Ga O Li Li", "tags": "1001000100101011101011011101100011011110001100100000001011101111101100002221211212211121211222111111121212112122211111221221121112222212212221221111111111111111", "positions_angstrom": [[1.923, 1.648, 12.793], [7.977, 2.748, 6.851], [0.426, 9.484, 7.433], [0.356, 6.236, 11.812], [2.584, 2.646, 5.723], [4.185, 0.449, 6.184], [9.515, 9.741, 5.246], [1.602, 5.374, 9.836], [2.039, 4.202, 7.75], [7.746, 1.691, 8.046], [0.219, 10.408, 12.071], [6.371, 1.012, 7.59], [2.583, 0.935, 9.42], [0.568, 9.525, 5.807], [6.141, 4.632, 13.005], [5.321, 5.123, 9.664], [1.82, 5.691, 11.436], [9.56, 9.828, 8.221], [6.42, 10.447, 10.329], [1.297, 8.131, 5.309], [8.606, 6.009, 10.173], [4.194, 0.821, 9.504], [8.597, 4.931, 5.609], [8.623, 8.683, 12.034], [7.481, 2.25, 9.517], [2.725, 3.06, 13.08], [0.085, 3.268, 6.221], [9.821, 3.835, 11.177], [5.573, 6.441, 10.623], [8.351, 9.051, 7.465], [9.152, 0.88, 8.051], [5.559, 10.349, 6.842], [4.251, 2.65, 12.74], [2.049, 4.889, 16.799], [2.138, 6.81, 7.485], [1.573, 1.979, 10.258], [9.689, 9.458, 9.773], [6.616, 2.243, 11.949], [2.228, 4.312, 12.165], [9.245, 4.48, 8.193], [2.243, 1.184, 7.876], [7.773, 6.522, 7.56], [9.487, 5.363, 11.466], [4.476, 7.43, 11.406], [9.147, 3.828, 6.685], [1.614, 5.299, 5.426], [5.524, 3.456, 12.157], [8.038, 7.598, 5.224], [1.598, 0.23, 5.474], [6.657, 4.666, 8.82], [1.607, 3.85, 6.231], [4.051, 5.562, 8.743], [10.165, 6.702, 6.589], [6.602, 9.758, 5.703], [7.182, 1.305, 10.788], [1.216, 6.734, 6.15], [2.167, 10.253, 10.494], [5.052, 7.694, 12.856], [5.063, 9.929, 9.601], [2.69, 1.112, 6.306], [5.273, 7.151, 14.509], [3.0, 6.779, 11.464], [9.381, 9.881, 11.315], [4.438, 8.776, 10.512], [1.414, 0.818, 11.515], [8.066, 5.465, 8.741], [4.982, 3.909, 10.661], [8.591, 0.807, 11.368], [8.619, 6.443, 6.188], [5.19, 9.317, 8.074], [2.451, 5.576, 8.498], [8.099, 9.102, 5.854], [5.427, 3.984, 20.959], [3.958, 7.484, 22.346], [2.662, 2.237, 22.721], [6.827, 7.537, 17.25], [5.104, 9.234, 22.772], [5.99, 5.81, 15.464], [8.561, 5.534, 12.755], [7.957, 3.985, 20.769], [10.094, 3.785, 17.441], [6.544, 5.734, 21.25], [1.293, 2.237, 21.246], [4.004, 2.297, 18.768], [2.635, 3.396, 14.624], [1.55, 2.339, 19.011], [1.294, 9.236, 21.244], [7.798, 5.11, 14.572], [10.355, 2.234, 22.773], [2.907, 0.527, 18.578], [7.05, 3.945, 17.17], [2.663, 9.238, 22.719], [2.661, 5.74, 22.72], [3.957, 0.484, 22.349], [8.388, 3.958, 18.667], [4.213, 0.528, 16.935], [2.878, 4.096, 18.604], [9.127, 1.197, 16.824], [4.398, 4.063, 16.939], [1.213, 0.448, 17.292], [5.396, 9.138, 17.238], [2.708, 7.486, 20.762], [1.576, 9.208, 19.191], [5.102, 5.733, 22.772], [3.981, 9.244, 18.725], [7.912, 5.737, 22.726], [6.759, 2.175, 19.043], [5.499, 2.261, 17.357], [0.177, 3.986, 20.96], [6.807, 9.288, 19.132], [0.178, 7.486, 20.959], [10.356, 9.236, 22.772], [9.208, 7.485, 22.352], [6.748, 0.385, 17.069], [9.306, 5.958, 18.508], [5.637, 5.744, 17.515], [7.851, 10.412, 14.211], [2.829, 7.399, 18.632], [3.956, 3.983, 22.35], [7.958, 0.485, 20.767], [1.178, 7.617, 17.172], [7.914, 2.237, 22.727], [7.959, 7.484, 20.768], [7.782, 1.492, 15.33], [1.518, 5.721, 19.119], [6.545, 2.236, 21.252], [4.284, 7.3, 17.228], [5.881, 2.072, 15.362], [6.88, 5.722, 19.149], [2.707, 0.486, 20.763], [5.429, 0.486, 20.96], [9.21, 0.484, 22.35], [0.179, 0.485, 20.956], [1.293, 5.737, 21.246], [0.202, 5.708, 17.046], [5.104, 2.234, 22.776], [6.545, 9.235, 21.249], [8.08, 0.512, 18.605], [5.431, 7.484, 20.958], [9.207, 3.985, 22.353], [7.913, 9.238, 22.724], [8.092, 7.569, 18.724], [2.705, 3.986, 20.765], [10.355, 5.736, 22.774], [8.379, 3.148, 14.393], [8.862, 2.888, 12.514], [0.104, 2.006, 17.791], [3.363, 4.836, 15.467], [0.506, 9.266, 17.682], [4.104, 5.64, 18.992], [9.356, 5.824, 15.602], [9.281, 2.113, 19.159], [7.061, 7.208, 14.018], [9.269, 9.212, 18.242], [3.787, 6.341, 14.566], [6.886, 6.27, 12.158], [7.728, 8.783, 13.6], [5.25, 8.646, 15.259], [0.474, 3.542, 9.785], [4.533, 0.804, 15.017]]}, "structure_after_r2SCAN": {"cell_angstrom": [10.5, 10.5, 28.0], "elements": "O O O O O O O O O Si O O Si Si O Si Si Si O O O O O O O Si O O O O O Si O O O O O O O O O O Si Si Si O Si O O O Si O O O Si Si O O Si Si Si O Si O Si Si O O Si O Si Si O Hf O O O O O O O Hf Hf O O O Hf Hf O Hf O O O Hf Hf O Hf O O O Hf O O O O O O Hf O O O O Hf O O Hf O Hf Hf O O O O Hf O Hf O O O O O Hf O Hf Hf O Hf Hf O Hf O Hf O O O Li Ga Ga Ga O O O O O O Li Ga O Li Li", "tags": "1001000100101011101011011101100011011110001100100000001011101111101100002221211212211121211222111111121212112122211111221221121112222212212221221111111111111111", "positions_angstrom": [[1.826, 1.705, 12.777], [7.977, 2.748, 6.851], [0.426, 9.484, 7.433], [0.282, 6.267, 11.818], [2.584, 2.646, 5.723], [4.185, 0.449, 6.184], [9.515, 9.741, 5.246], [1.542, 5.41, 9.804], [2.039, 4.202, 7.75], [7.746, 1.691, 8.046], [0.189, 10.403, 12.056], [6.371, 1.012, 7.59], [2.566, 0.958, 9.429], [0.568, 9.525, 5.807], [6.014, 4.657, 12.988], [5.316, 5.127, 9.672], [1.74, 5.733, 11.407], [9.56, 9.828, 8.221], [6.404, 10.458, 10.317], [1.297, 8.131, 5.309], [8.575, 6.02, 10.175], [4.177, 0.832, 9.489], [8.597, 4.931, 5.609], [8.578, 8.704, 12.08], [7.474, 2.252, 9.515], [2.632, 3.116, 13.064], [0.085, 3.268, 6.221], [9.749, 3.864, 11.237], [5.519, 6.444, 10.644], [8.351, 9.051, 7.465], [9.152, 0.88, 8.051], [5.559, 10.349, 6.842], [4.144, 2.672, 12.711], [1.769, 4.972, 16.787], [2.138, 6.81, 7.485], [1.527, 1.995, 10.234], [9.657, 9.459, 9.779], [6.539, 2.244, 11.944], [2.167, 4.346, 12.102], [9.245, 4.48, 8.193], [2.243, 1.184, 7.876], [7.773, 6.522, 7.56], [9.399, 5.394, 11.519], [4.403, 7.447, 11.392], [9.147, 3.828, 6.685], [1.614, 5.299, 5.426], [5.438, 3.453, 12.149], [8.038, 7.598, 5.224], [1.598, 0.23, 5.474], [6.657, 4.666, 8.82], [1.607, 3.85, 6.231], [4.051, 5.562, 8.743], [10.165, 6.702, 6.589], [6.602, 9.758, 5.703], [7.154, 1.321, 10.797], [1.216, 6.734, 6.15], [2.156, 10.284, 10.51], [4.911, 7.736, 12.856], [5.046, 9.94, 9.598], [2.69, 1.112, 6.306], [5.07, 7.225, 14.526], [2.92, 6.821, 11.4], [9.336, 9.882, 11.329], [4.406, 8.786, 10.489], [1.363, 0.842, 11.51], [8.066, 5.465, 8.741], [4.956, 3.892, 10.629], [8.556, 0.812, 11.372], [8.619, 6.443, 6.188], [5.19, 9.317, 8.074], [2.451, 5.576, 8.498], [8.099, 9.102, 5.854], [5.103, 4.077, 20.973], [3.634, 7.578, 22.36], [2.338, 2.33, 22.735], [6.532, 7.612, 17.277], [4.78, 9.327, 22.786], [5.758, 5.897, 15.467], [8.45, 5.551, 12.792], [7.633, 4.079, 20.783], [9.801, 3.88, 17.48], [6.22, 5.827, 21.264], [0.969, 2.33, 21.26], [3.695, 2.387, 18.752], [2.479, 3.491, 14.588], [1.24, 2.434, 19.023], [0.97, 9.329, 21.258], [7.581, 5.16, 14.627], [10.031, 2.327, 22.787], [2.599, 0.616, 18.592], [6.776, 4.051, 17.168], [2.339, 9.332, 22.733], [2.337, 5.833, 22.734], [3.633, 0.577, 22.363], [8.084, 4.058, 18.691], [3.919, 0.596, 16.949], [2.579, 4.183, 18.618], [8.828, 1.285, 16.851], [4.124, 4.158, 16.94], [0.908, 0.539, 17.323], [5.112, 9.214, 17.279], [2.383, 7.579, 20.776], [1.266, 9.301, 19.202], [4.778, 5.826, 22.786], [3.675, 9.331, 18.745], [7.588, 5.83, 22.739], [6.439, 2.257, 19.03], [5.193, 2.342, 17.348], [-0.147, 4.08, 20.974], [6.487, 9.378, 19.134], [-0.146, 7.58, 20.973], [10.032, 9.329, 22.786], [8.884, 7.579, 22.366], [6.464, 0.453, 17.058], [9.002, 6.055, 18.527], [5.345, 5.835, 17.534], [7.649, 10.458, 14.188], [2.528, 7.499, 18.648], [3.632, 4.076, 22.364], [7.634, 0.579, 20.781], [0.878, 7.712, 17.194], [7.59, 2.331, 22.74], [7.635, 7.578, 20.781], [7.502, 1.521, 15.339], [1.207, 5.805, 19.112], [6.221, 2.329, 21.266], [3.978, 7.394, 17.233], [5.603, 2.113, 15.352], [6.575, 5.807, 19.162], [2.383, 0.579, 20.777], [5.105, 0.579, 20.973], [8.886, 0.577, 22.364], [-0.145, 0.579, 20.969], [0.969, 5.83, 21.26], [-0.069, 5.794, 17.1], [4.78, 2.328, 22.79], [6.221, 9.328, 21.263], [7.766, 0.608, 18.627], [5.107, 7.578, 20.972], [8.883, 4.078, 22.367], [7.589, 9.331, 22.738], [7.793, 7.658, 18.751], [2.381, 4.079, 20.779], [10.031, 5.829, 22.788], [8.144, 3.199, 14.457], [8.782, 3.017, 12.649], [-0.208, 2.099, 17.819], [3.106, 4.953, 15.479], [0.195, 9.36, 17.7], [3.802, 5.73, 18.996], [9.104, 5.919, 15.634], [8.97, 2.202, 19.186], [6.901, 7.256, 14.022], [8.96, 9.3, 18.265], [3.574, 6.423, 14.535], [6.767, 6.285, 12.214], [7.598, 8.815, 13.606], [5.039, 8.719, 15.266], [0.403, 3.565, 9.845], [4.313, 0.755, 15.065]]}, "run_times": ["melt and quench of 2 cells with the learned potential PET-MAD, 64 runs (160 atoms): 3,092 to 6,317 s each on 4 vCPUs (AMD EPYC, Intel Xeon).", "r²SCAN relaxation, 128 runs (160 atoms): 94 to 675 s each on 16 vCPUs (AMD EPYC, Intel Xeon).", "HSE06 single point, 4 runs (160 atoms): 408 to 799 s each on 16 vCPUs (AMD EPYC, Intel Xeon)."]}